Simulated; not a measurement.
{"formula": "CeGdCu2O2Te2", "space_group": "P4mm", "property": "band gap", "method": {"name": "HSE06, without phonons or spin–orbit coupling", "program": "dft", "known_error": "We have no test on such magnets, and in our tests on 44 magnetic insulators of 3d metals HSE06 missed the measured gap by 0.7 eV on average."}, "notes": ["Whether the gap is direct is judged in the zone of the magnetic cell, which is twice as large as the crystal's primitive cell and folds its bands.", "Spin–orbit coupling, which is left out, splits a partly filled f shell, and may change this gap markedly.", "The remaining notes are on the crystal's structure and ground state.", "r²SCAN leaves the 4f electron of trivalent Ce at the Fermi level, which can make an insulator a metal. A partly filled 4f shell has several states in r²SCAN, and a calculation can end in one that is up to 0.1 eV per atom above the lowest.", "r²SCAN can choose the wrong magnetic order, or give one to a crystal that really has none."], "caution": "The crystal's structure or ground state is in some doubt; see the notes after the results.", "structure": {"cell": {"a": 4.078, "c": 9.375}, "sites": [["Ce", "1a", 0, 0, 0], ["Gd", "1b", 0.5, 0.5, 0.2427], ["Cu", "2c", 0.5, 0, 0.6217], ["O", "2c", 0.5, 0, 0.1279], ["Te", "1a", 0, 0, 0.4414], ["Te", "1b", 0.5, 0.5, 0.8006]], "relaxed_in": "r²SCAN", "starting_structure": "a calculated one from the Open Quantum Materials Database"}, "values": {"band_gap_eV": 2.17, "gap_type": "indirect", "least_direct_gap_eV": 2.32, "band_gap_with_spin_orbit_eV": null}, "ground_state": {"method": "r²SCAN", "program": "dft", "energy_above_hull_meV_per_atom": 29, "band_gap_eV": 0.67, "band_gap_with_spin_orbit_eV": 0.64, "magnetic_order": "antiferromagnetic"}, "notes_on_the_results": {"notes": ["HSE06 with spin–orbit coupling isn't set up here for magnets. The change that the coupling makes in r²SCAN would leave a gap of 2.14 eV, but what it does to this partly filled shell there needn't hold in HSE06.", "The remaining notes are on the crystal's structure and ground state.", "In its magnetic order, a distortion shifts atoms by up to 0.02 Å, which is averaged out in the structure that is given."]}, "run_times": {"this_property": ["HSE06 single point with band energies (16 atoms, 30 k-points, bands at 10 k-points, spin-polarised): 48 min on 16 vCPUs (Intel Xeon)."]}}